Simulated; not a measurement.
{"formula": "Sr6Ag3N", "space_group": "P2_1/c", "property": "plasma frequency and Fermi velocity", "method": {"name": "r²SCAN", "program": "The DFT code and BoltzTraP2 26.3.1", "known_error": "In our tests on 28 metals, its plasma frequencies missed the measured ones by 13% in the median and were mostly too high, most of all in the magnets Fe and FeSn, at 1.7 and 2.6 times the measured."}, "notes": ["BoltzTraP2 interpolated the bands from 5117 irreducible k-points. The sums over the Fermi surface are at 300 K, without spin–orbit coupling. The plasma frequency is Drude's, unscreened. All electrons are taken to have one mean free path λ, which isn't calculated. Correlations that make electrons heavier are left out."], "structure": {"cell": {"a": 7.442, "b": 8.181, "c": 12.878, "beta": 122.85}, "sites": [["Sr", "4e", 0.1533, 0.1641, 0.4463], ["Sr", "4e", 0.2887, 0.7139, 0.441], ["Sr", "4e", 0.3976, 0.0333, 0.2731], ["Ag", "2a", 0, 0, 0], ["Ag", "4e", 0.2021, 0.0981, 0.7452], ["N", "2d", 0.5, 0, 0.5]], "relaxed_in": "r²SCAN", "starting_structure": "a calculated one from the Alexandria database"}, "values": {"plasma_frequency_eV": 1.36, "rms_fermi_velocity_1e5_m_per_s": 2.3, "resistivity_times_mean_free_path_1e-16_ohm_m2": 67.2, "lowest_plasma_frequency_eV": 1.24, "highest_plasma_frequency_eV": 1.44, "resistivity_times_mean_free_path_along_best_axis_1e-16_ohm_m2": 61.7, "resistivity_times_mean_free_path_along_worst_axis_1e-16_ohm_m2": 81.0}, "ground_state": {"method": "r²SCAN", "program": "dft", "energy_above_hull_meV_per_atom": 67, "magnetic_order": "none"}, "notes_on_the_results": {"notes": ["The plasma frequency is 1.44 eV at 14° from c, 1.39 along b and 1.24 at 14° from the normal to the bc plane, with a root mean square of 1.36. On their own k-mesh, these sums have 0.44 states per eV and atom at the Fermi level.", "The resistivity times λ is 61.7 × 10⁻¹⁶ Ω m² at 15° from c, 62.1 along b and 81.0 at 15° from the normal to the bc plane, with a harmonic mean of 67.2."]}, "run_times": {"this_property": ["r²SCAN single point with band energies, 15 runs (20 atoms, 72 k-points): from 34 s (bands at 40 k-points) to 3.9 min (bands at 1,279 k-points) on 16 vCPUs, summing to 31 min.", "BoltzTraP2, band interpolation and Boltzmann transport, 5 runs (20 atoms, 8 bands): from 2 s (40 irreducible k-points) to 13 s (1,854 irreducible k-points) on 4 vCPUs (Intel Xeon), summing to 22 s.", "BoltzTraP2, band interpolation and Boltzmann transport (20 atoms, 8 bands, 5,117 irreducible k-points): 56 s on 32 vCPUs (AMD EPYC).", "Together these used 8.8 vCPU-hours."]}}